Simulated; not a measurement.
{"formula": "Sc5MgAu4", "space_group": "P4/mmm", "property": "Bader charges", "method": {"name": "r²SCAN, with Bader's analysis of the density", "program": "our DFT code", "known_error": "In our tests on over 100 crystals, our DFT code's and VASP's mean charges of an element differed by 0.01 e in the median, and by about 0.3 e at most, in perchlorates, where our DFT code's match a calculation with all the electrons."}, "notes": ["Sites are numbered by element in the order of the structure's list, and are given only where an element's atoms differ by 0.05 e or more.", "A Bader charge is not an oxidation state: in a salt it's usually smaller, and in an alloy it also counts how the atoms share the space.", "Our own script averages the atoms' charges, and gives any maximum of the density on a bond between two like atoms of a non-metal or metalloid to those atoms.", "Electrons between the atoms, as in an electride, count as an atom's unless the density has a maximum there.", "The values leave out spin–orbit coupling."], "caution": "Some of these results are doubtful; see the notes after them.", "values": {"mean_charges_e": {"Sc": 1.54, "Mg": null, "Au": -1.85}, "charges_of_unlike_sites_e": {"Sc1": 1.65, "Sc2": 1.65, "Sc3": 1.37, "Au1": -1.68, "Au2": -2.02}, "mean_basin_volumes_Å3": {"Sc": 12.1, "Mg": 20.8, "Au": 29.5}, "electrons_outside_the_atoms_per_formula_unit": null}, "structure": {"cell": {"a": 3.432, "c": 17.04}, "sites": [["Sc", "1a", 0, 0, 0], ["Sc", "2g", 0, 0, 0.1944], ["Sc", "2g", 0, 0, 0.3869], ["Mg", "1d", 0.5, 0.5, 0.5], ["Au", "2h", 0.5, 0.5, 0.0987], ["Au", "2h", 0.5, 0.5, 0.2971]], "relaxed_in": "r²SCAN", "starting_structure": "a calculated one from the Alexandria database"}, "ground_state": {"method": "r²SCAN", "program": "our DFT code", "energy_above_hull_meV_per_atom": 63, "magnetic_order": "none"}, "notes_on_the_results": {"notes": ["The density has maxima away from the nuclei, whose 0.15 electrons per formula unit belong to no atom.", "Some are so faint that a small change of the density could remove them. Mg has −0.16 e with them and about −0.31 without, so its charge is not settled."]}, "run_times": {"this_property": ["Our DFT code, r²SCAN single point with Bader charges (10 atoms, 392 k-points): 31 s on 4 vCPUs (AMD EPYC)."]}}